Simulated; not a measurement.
{"formula": "V4Si2N", "space_group": "Pbam", "property": "relaxed structure and formation energy", "method": {"name": "r²SCAN", "program": "dft", "known_error": "On magnetic metals in our tests, it missed measured formation enthalpies by 0.08 eV per atom and volumes by 2% on average. Its competing phases and elements may have used any of our builds. Put on one zero, their energies agreed within 0.13 meV per atom in nine of ten, but about one magnetic run in fifty ended in another state."}, "notes": ["A learned potential took the relaxation's first steps, and DFT finished it. No distortion of lower symmetry was looked for, except any that an order of spins or orbitals brings, so the crystal may be unstable against one.", "The hull is built from a list of measured and predicted phases of these elements, in the same method. Most of those were relaxed by a learned potential and then loosely by DFT, which in a few left the potential's cell as it was.", "In our tests the cohesive energies of 22 transition metals missed by 0.4 eV per atom on average, and a compound carries its elements' errors in proportion.", "The states at the Fermi level are averaged over about 0.1 eV.", "A label such as V1 counts that element's sites, in the structure's order.", "The formation energy is relative to bcc V, diamond Si and N₂ molecules.", "Our list of phases has no other structure of this formula, so none was compared."], "caution": "Some of these results are doubtful; see the notes after them.", "structure": {"cell": {"a": 6.455, "b": 8.923, "c": 2.914}, "sites": [["V", "4g", 0.1808, 0.0775, 0], ["V", "4h", 0.1417, 0.8027, 0.5], ["Si", "4g", 0.0614, 0.3665, 0], ["N", "2b", 0, 0, 0.5]], "relaxed_in": "r²SCAN", "before_relaxation": {"source": "a calculated one from the Alexandria database", "space_group": "Pbam", "cell": {"a": 6.5, "b": 8.973, "c": 2.933}, "sites": [["V", "4g", 0.1809, 0.077, 0], ["V", "4h", 0.1417, 0.803, 0.5], ["Si", "4g", 0.061, 0.3663, 0], ["N", "2b", 0, 0, 0.5]]}}, "values": {"formation_energy_eV_per_atom": -0.791, "energy_above_hull_meV_per_atom": 74, "cohesive_energy_eV_per_atom": 5.48, "band_gap_eV": 0.0, "states_at_fermi_level_per_eV_per_atom": 0.59, "unenhanced_sommerfeld_coefficient_mJ_per_K2_per_mol_of_atoms": 1.38, "density_g_per_cm3": 5.42, "volume_Å3_per_atom": 11.99, "magnetic_order": "ferromagnetic", "kind_of_order_is_decided_in_this_method": false, "net_moment_μB_per_formula_unit": 0.25, "dimensions_of_bonding": 3, "is_polar": false, "nearest_neighbours_Å": {"V–N": 1.98, "V–Si": 2.47}, "neighbours": {"V1": "2 N at 1.99 Å (94° apart), 3 Si (2 at 2.51 and 1 at 2.69 Å) and 9 V at 2.71 to 2.91 Å", "V2": "1 N at 1.98 Å, 4 Si at 2.47 Å and 8 V at 2.73 to 2.91 Å", "Si": "7 V (4 at 2.47, 2 at 2.51 and 1 at 2.69 Å) and 3 Si (1 at 2.51 and 2 at 2.91 Å)", "N": "6 V (2 at 1.98 and 4 at 1.99 Å) [NV₆ octahedron, angles 86 to 94°]"}, "lowest_mixture_of_other_formulas": [{"formula": "V10Si6N", "space_group": "P-31m", "share_of_atoms": 0.809, "formation_energy_eV_per_atom": -0.751, "structure_is_by_analogy": true}, {"formula": "VN", "space_group": "P-6m2", "share_of_atoms": 0.191, "formation_energy_eV_per_atom": -1.355, "structure_is_from": "the Materials Project"}], "energy_above_that_mixture_meV_per_atom": 74}, "notes_on_the_results": {"notes": ["The relaxed crystal is itself among the listed phases, one from Alexandria.", "The magnetic order is undecided, since the lowest states are too close to rank with confidence. DFT often gives a metal weak moments that the real one lacks, so this one's may not be real."]}, "run_times": {"relaxation_and_ground_state": ["The learned potential PET-OMat, first guess at the structure, which DFT may not use (14 atoms): 13 s on 4 vCPUs (AMD EPYC).", "r²SCAN single point, 7 runs (14 atoms): from 13 s (192 k-points, light settings) to 76 s (192 k-points, spin-polarised, light settings) on 4 vCPUs (AMD EPYC), summing to 4.5 min.", "r²SCAN single point, 5 runs: from 9 s (14 atoms, 520 k-points) to 39 s (28 atoms, 96 k-points, spin-polarised, light settings) on 16 vCPUs (AMD EPYC), summing to 91 s.", "r²SCAN relaxation (14 atoms, 216 k-points, 6 steps): 13 s on 16 vCPUs (AMD EPYC).", "r²SCAN single point with band energies (14 atoms, 520 k-points, bands at 244 k-points, spin-polarised): 37 s on 16 vCPUs (AMD EPYC).", "Together these used 56 vCPU-minutes."]}}